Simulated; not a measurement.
{"formula": "BaMnFeP2", "space_group": "I-4m2", "property": "a calculation that gave no result", "of": {"calculation": "small strains"}, "method": {"name": "small strains, for the crystal as relaxed in r²SCAN", "program": "The DFT code for the ground state"}, "notes": ["The remaining notes are on the crystal's structure and ground state.", "r²SCAN puts the magnetic metals Cr, Fe and Co too low in energy beside many of their compounds, so one that has been made can seem unstable, most of all where that element is among its competing phases.", "r²SCAN can give a metal moments that are too large, or that the real one lacks, and can choose the wrong order."], "structure": {"cell": {"a": 3.968, "c": 12.801}, "sites": [["Ba", "2a", 0, 0, 0], ["Mn", "2c", 0, 0.5, 0.25], ["Fe", "2d", 0, 0.5, 0.75], ["P", "4e", 0, 0, 0.3499]], "relaxed_in": "r²SCAN", "starting_structure": "a calculated one from the Open Quantum Materials Database"}, "ground_state": {"method": "r²SCAN", "program": "dft", "energy_above_hull_meV_per_atom": 50, "magnetic_order": "ferrimagnetic"}, "notes_on_the_results": {"notes": ["A strained cell's electrons did not reach self-consistency."]}, "run_times": {"this_calculation": ["r²SCAN relaxation in a fixed cell for the elastic constants, 4 runs (5 atoms, 17×17×17 k-mesh, spin-polarised): from 33 s (2 steps) to 2.1 min (5 steps) on 16 vCPUs (AMD EPYC), summing to 5.4 min.", "r²SCAN relaxation in a fixed cell for the elastic constants (5 atoms, 17×17×17 k-mesh, spin-polarised, 3 steps): 5.8 min on 16 vCPUs (AMD EPYC).", "r²SCAN relaxation in a fixed cell for the elastic constants, with its SCF unconverged, 4 runs (5 atoms, 17×17×17 k-mesh, spin-polarised): from 13 min to 52 min (2 steps) on 16 vCPUs (AMD EPYC), summing to 1.8 h.", "Together these used 32 vCPU-hours."]}}